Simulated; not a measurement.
{"formula": "C12H11NO2S", "space_group": "P-1", "property": "spin–orbit splittings at the band edges", "method": {"name": "r²SCAN with spin–orbit coupling", "program": "dft", "known_error": "In our tests on 11 semiconductors with no atom heavier than tellurium, r²SCAN's split-off energies were typically 5% under the measured ones (in Carrier and Wei, arXiv:cond-mat/0403409), while its gaps are usually too narrow, and its spin splittings have had only one test against measurement (Sakano et al., arXiv:1205.3005)."}, "notes": ["The bands, and so the gap, were made self-consistent with spin–orbit coupling, with no atom moved.", "The crystal has an inversion, which with time reversal keeps every level twofold, so no band's spins are split.", "Coordinates of k are in the reciprocal axes of the conventional cell.", "The remaining notes are on the crystal's structure and ground state.", "In a crystal of molecules, the gap in r²SCAN+rVV10 was typically 35 to 45% narrower than by G₀W₀ in our tests."], "values": {"r²SCAN_gap_without_the_coupling_eV": 2.5, "r²SCAN_gap_with_the_coupling_eV": 2.5, "valence_top_at": "zone-boundary point k = (0.5, 0, −0.5)", "conduction_bottom_at": "zone-boundary point k = (0.5, −0.5, 0.5)", "valence_spin_splitting_meV": 0, "valence_spin_splitting_coefficient_α_eV_Å": 0, "conduction_spin_splitting_meV": 0, "conduction_spin_splitting_coefficient_α_eV_Å": 0}, "structure": {"cell": {"a": 7.693, "b": 7.828, "c": 9.915, "alpha": 99.85, "beta": 96.85, "gamma": 106.06}, "sites": [["C", "2i", 0.0427, 0.3868, 0.3069], ["C", "2i", 0.0613, 0.6718, 0.8045], ["C", "2i", 0.169, 0.4495, 0.4327], ["C", "2i", 0.1864, 0.3282, 0.5192], ["C", "2i", 0.227, 0.0937, 0.6977], ["C", "2i", 0.2668, 0.5945, 1.0171], ["C", "2i", 0.2688, 0.7599, 0.3929], ["C", "2i", 0.2832, 0.6313, 0.4744], ["C", "2i", 0.3408, 0.2083, 0.1492], ["C", "2i", 0.3155, 0.3845, 0.6404], ["C", "2i", 0.4137, 0.6889, 0.5978], ["C", "2i", 0.4322, 0.5668, 0.6796], ["H", "2i", 0.0981, 0.1891, 0.4885], ["H", "2i", 0.0842, 0.089, 0.7017], ["H", "2i", 0.1501, 0.4928, 0.0373], ["H", "2i", 0.2567, 0.2055, 0.052], ["H", "2i", 0.253, 0.1553, 0.2206], ["H", "2i", 0.238, 0.022, 0.5959], ["H", "2i", 0.2772, 0.0316, 0.778], ["H", "2i", 0.3366, 0.5348, 0.9416], ["H", "2i", 0.3623, 0.6606, 0.1141], ["H", "2i", 0.4329, 0.1262, 0.1296], ["H", "2i", 0.4986, 0.1713, 0.3738], ["O", "2i", 0.3431, 0.2778, 0.7283], ["O", "2i", 0.4449, 0.3945, 0.2024], ["N", "2i", 0.2594, 0.8705, 0.3303], ["S", "2i", 0.1937, 0.7746, 0.9581]], "relaxed_in": "r²SCAN+rVV10", "starting_structure": "a measured one from the Crystallography Open Database"}, "ground_state": {"method": "r²SCAN+rVV10", "program": "dft", "energy_above_hull_meV_per_atom": 324, "magnetic_order": "none"}, "notes_on_the_results": {"notes": ["Without the coupling, neither edge is a threefold level that lies clear of the other bands, so no split-off energy is given.", "The remaining notes are on the crystal's structure and ground state.", "Its volume ends 7% smaller than in the measured structure from which it began. The calculation leaves out thermal and zero-point expansion."]}, "run_times": {"this_property": ["r²SCAN single point, 2 runs (54 atoms): 9 s (18 k-points) and 18 s (80 k-points) on 16 vCPUs (AMD EPYC).", "r²SCAN single point with band energies, 3 runs (54 atoms, 18 k-points): from 10 s (bands at 15 k-points) to 20 s (bands at 86 k-points) on 16 vCPUs (AMD EPYC), summing to 46 s.", "r²SCAN+SOC single point with band energies (54 atoms, 18 k-points, with a search for the band edges over many further k-points): 24 s on 16 vCPUs (AMD EPYC).", "Together these used 26 vCPU-minutes."]}}